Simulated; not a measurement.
{"formula": "Ta5Ge3", "space_group": "I4/mcm", "property": "electric field gradients and quadrupole couplings", "method": {"name": "r²SCAN", "program": "dft", "known_error": "In our tests on 74 crystals, 83 quadrupole couplings of various elements lay typically 10% from the measured ones, and within 25% four times in five, though small ones can be far off."}, "notes": ["The gradients are for atoms at rest. Vzz is the tensor's principal value of largest size. A coupling is the size of eQVzz/h, for the isotope's tabulated quadrupole moment Q (Stone, IAEA, INDC(NDS)-0833, 2021). A site's number counts its element's sites in the structure's order.", "Spin–orbit coupling is left out, which can move the gradients at and beside Ta. In our tests it moved some heavy elements' by next to nothing, and Bi's in Bi₂Se₃ by over half."], "caution": "Some of these results are doubtful; see the notes after them.", "values": {"sites": {"Ta1": {"Vzz_1e21_V_per_m2": -17.1, "asymmetry": 0.0, "isotope": "181Ta", "quadrupole_coupling_size_MHz": 1312, "highest_NQR_line_MHz": 281}, "Ta2": {"Vzz_1e21_V_per_m2": -6.63, "asymmetry": 0.2, "isotope": "181Ta", "quadrupole_coupling_size_MHz": 508, "highest_NQR_line_MHz": 109}, "Ge1": {"Vzz_1e21_V_per_m2": 10.1, "asymmetry": 0.0, "Vzz_axis": "along c (towards a neighbouring Ge)", "isotope": "73Ge", "quadrupole_coupling_size_MHz": 48.1, "highest_NQR_line_MHz": 8.02}, "Ge2": {"Vzz_1e21_V_per_m2": 9.91, "asymmetry": 0.37, "Vzz_axis": "along c", "isotope": "73Ge", "quadrupole_coupling_size_MHz": 47.0, "highest_NQR_line_MHz": 7.74}}}, "structure": {"cell": {"a": 10.106, "c": 5.16}, "sites": [["Ta", "4b", 0, 0.5, 0.25], ["Ta", "16k", 0.0745, 0.2231, 0], ["Ge", "4a", 0, 0, 0.25], ["Ge", "8h", 0.1667, 0.6667, 0]], "relaxed_in": "r²SCAN", "starting_structure": "a calculated one from the Materials Project"}, "ground_state": {"method": "r²SCAN", "program": "dft", "energy_above_hull_meV_per_atom": 21, "magnetic_order": "none"}, "notes_on_the_results": {"notes": ["By Löwdin's projections, Ge1's p orbital along the axis of Vzz holds 0.87 electrons, and the two across it 1.09 each on average; Ge2's p orbital along the axis of Vzz holds 0.97 electrons, and the two across it 1.08 each on average. These counts move charge from anions to cations, so they compare only between sites with like neighbours, and to about 0.03 electron. They can explain a change of tens of percent in a gradient, but no smaller one.", "At Ta1 and Ta2, a coarser mesh of k-points may change the gradient by up to a quarter, or by 0.04 × 10²¹ V/m² where it is small.", "The remaining notes are on the crystal's structure and ground state.", "The crystal lies 21 meV per atom above another structure of this formula, one from our own calculations in space group I4/mcm too but with its atoms arranged differently.", "Spin–orbit coupling takes the ground state's density of states at the Fermi level from 0.41 to 0.32 per eV per atom."]}, "run_times": {"this_property": ["r²SCAN single point with electric field gradients (16 atoms, 1,029 k-points): 26 s on 16 vCPUs (AMD EPYC).", "r²SCAN single point with electric field gradients (16 atoms, 360 k-points): 34 s on 4 vCPUs (Intel Xeon).", "r²SCAN single point (16 atoms, 360 k-points): 52 s on 4 vCPUs (Intel Xeon).", "Together these used 13 vCPU-minutes."]}}